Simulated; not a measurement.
{"formula": "GaCrVO6", "space_group": "P4_2nm", "property": "magnetocrystalline anisotropy and orbital moments", "method": {"name": "r²SCAN with spin–orbit coupling, in the projected form, by second variation, without the spins' canting", "program": "dft", "known_error": "Our tests hardly cover such a crystal, and so don't give its error. r²SCAN has no unique form for spins that can tilt. On 60 random magnets with small cells, in the DFT code but with older PAW data and coarser k-meshes, the spin–orbit part in its multicollinear form, which we trust less, differed from the projected form's by a median of 21%, and had the other sign for 6."}, "notes": ["The anisotropy field is 2K/M, the magnetic hardness is √(K/μ₀M²), and the bound on the energy product is for a coercivity as large as that field.", "The anisotropy is for 0 K, and includes the dipolar energy. We haven't tested the orbital moments against measurements.", "An element's sites are numbered as they come in the structure.", "The remaining notes are on the crystal's structure and ground state.", "r²SCAN+U can choose the wrong magnetic order, or give one to a crystal that really has none."], "caution": "Some of these results are doubtful; see the notes after them.", "values": {"anisotropy_constant_MJ_per_m3": 0.094, "anisotropy_energy_meV_per_magnetic_atom": 0.051, "easy_axis": "c", "direction_is_clear_of_the_known_error": null, "anisotropy_field_T": 0.88, "magnetic_hardness_parameter": 1.28, "bound_on_the_energy_product_kJ_per_m3": 14, "spin_magnetisation_T": 0.27, "orbital_moments_μB": {"spins along c": {"Cr": -0.026, "V": -0.003}, "spins along a": {"Cr": -0.028, "V": -0.001}}}, "structure": {"cell": {"a": 4.461, "c": 8.743}, "sites": [["Ga", "2a", 0, 0, 0], ["Cr", "2a", 0, 0, 0.3316], ["V", "2a", 0, 0, 0.6591], ["O", "4c", 0.1924, 0.1924, 0.5081], ["O", "4c", 0.2026, 0.2026, 0.8301], ["O", "4c", 0.2035, 0.2035, 0.1728]], "relaxed_in": "r²SCAN+U (U = 1 eV on Cr and 1 eV on V)", "starting_structure": "a calculated one from the Alexandria database"}, "ground_state": {"method": "r²SCAN+U", "program": "dft", "energy_above_hull_meV_per_atom": 89, "magnetic_order": "ferromagnetic"}, "notes_on_the_results": {"notes": ["These values may be far off, even in sign, since it is an insulator whose Cr has 2 of one spin's d orbitals, and none of the other's, over 80% full.", "Spin–orbit coupling is added to the collinear state by second variation. In r²SCAN the spin moments within atomic spheres are Cr 1.70, V 0.11, O2 −0.07, O3 −0.03 μB. This calculation leaves out the U, so its moments and gap differ from the ground state's. Without spin–orbit coupling, and on a rough k-mesh, the gap is about 0.2 eV.", "The easy axis comes out as c. Spins at right angles to it, along a, cost 0.051 meV per magnetic atom more, so K = 0.094 MJ/m³, to within about 0.017 from the k-points and their smearing. In our tests on insulators semilocal functionals have missed by as much as this K, so which direction is easiest is in some doubt.", "In meV per magnetic atom, the energy along a less that along c is made of +0.048 from spin–orbit coupling in second variation and +0.003 from the dipolar fields between the atoms (without a sample's shape). Half the change in each element's spin–orbit energy is Ga +0.001, Cr +0.042, V +0.004, O +0.000. That splits what two elements cause together equally between them, and would add up to the first part if second order were exact.", "Orbital moments are means over a site's atoms, projected on orthogonalised (Löwdin) atomic orbitals, in second variation, and positive where parallel to the atom's spin.", "The dipolar part is summed over the spin density of the run without spin–orbit coupling. It leaves out each atom's field on itself, taking an atom to be all the points that lie nearest to it.", "In its projected form, r²SCAN sees the spin density only along the direction that is being tested, so a tilt of the spins away from that direction has no exchange field. Symmetry lets the spins cant when they lie along some of these directions. The projected form leaves out the energy of that canting, which can exceed the whole anisotropy, and reverse its sign. Second variation in the multicollinear form, which includes canting but can also give an ion a false anisotropy, above all one of spin ½, would make the whole energy along a less that along c +0.049 meV per magnetic atom, in place of +0.051.", "The finest k-mesh has 864 points, with a smearing of 0.05 eV. The directions are compared by their free energies at that smearing. The PAW data and the cutoff, of 594 eV, are the defaults of the DFT code.", "The remaining notes are on the crystal's structure and ground state.", "In our tests on oxides of tetravalent or pentavalent Cr, so narrow a gap in r²SCAN with a U was typically a quarter of HSE06's. So it may be several times too narrow, though the only one that we could set against measurement was too wide."]}, "run_times": {"this_property": ["r²SCAN single point (18 atoms, 108 k-points, spin-polarised): 69 s on 4 vCPUs (Intel Xeon).", "NumPy and SciPy, dipolar sum over the spin density: 23 s on 4 vCPUs (Intel Xeon).", "r²SCAN single point with force-theorem magnetic anisotropy, continued from the converged state, 2 runs (18 atoms, 108 k-points, 864-point k-mesh for the non-self-consistent bands, spin-polarised): 7.2 to 9.6 min each on 4 vCPUs (Intel Xeon).", "Together these used 73 vCPU-minutes."]}}